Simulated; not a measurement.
{"formula": "Rb2CuV2O4(PO4)2", "space_group": "P2_1/c", "property": "a calculation that gave no result", "of": {"calculation": "magnetocrystalline anisotropy", "settings": {"functional": "r2SCAN", "self-consistent": false}}, "method": {"name": "magnetocrystalline anisotropy, for the crystal as relaxed in r²SCAN+U (U = 3 eV on Cu and 1 eV on V)", "program": "dft"}, "notes": ["The remaining notes are on the crystal's structure and ground state.", "In our tests on ten oxides and oxychlorides of divalent Cu, the gap in r²SCAN with a U missed measured ones by 0.4 eV on average, and was from 1.0 too narrow to 0.4 too wide.", "r²SCAN+U can choose the wrong magnetic order, or give one to a crystal that really has none."], "caution": "The crystal's structure or ground state is in some doubt; see the notes after the results.", "structure": {"cell": {"a": 4.969, "b": 11.418, "c": 9.554, "beta": 94.47}, "sites": [["Rb", "4e", 0.0707, 0.1333, 0.3922], ["Cu", "2a", 0, 0, 0], ["V", "4e", 0.445, 0.6105, 0.7532], ["P", "4e", 0.4878, 0.6407, 0.4222], ["O", "4e", 0.1283, 0.6203, 0.7801], ["O", "4e", 0.1871, 0.6149, 0.3968], ["O", "4e", 0.3379, 0.0333, 0.1159], ["O", "4e", 0.4069, 0.0185, 0.637], ["O", "4e", 0.4307, 0.1711, 0.9229], ["O", "4e", 0.429, 0.243, 0.169]], "relaxed_in": "r²SCAN+U (U = 3 eV on Cu and 1 eV on V)", "starting_structure": "a measured one from the Crystallography Open Database"}, "ground_state": {"method": "r²SCAN+U", "program": "dft", "energy_above_hull_meV_per_atom": 0, "magnetic_order": "ferromagnetic", "kind_of_order_is_decided_in_this_method": false}, "notes_on_the_results": {"notes": ["The anisotropy is not settled, since second variation couldn't be solved, and self-consistent runs alone aren't made for an order of so low a symmetry. The finest k-mesh has 20 points, with a smearing of 0.05 eV.", "The remaining notes are on the crystal's structure and ground state.", "The magnetic order is undecided, since the lowest states are too close to rank with confidence."]}, "run_times": {"this_calculation": ["r²SCAN single point with force-theorem magnetic anisotropy, stopped by an error (38 atoms, 20 k-points, spin-polarised): 80 s on 16 vCPUs (AMD EPYC).", "r²SCAN single point (38 atoms, 20 k-points, spin-polarised): 40 s on 16 vCPUs (AMD EPYC).", "pymatgen, Ewald sums of magnetic dipoles: 1 s on 4 vCPUs (AMD EPYC).", "Together these used 32 vCPU-minutes."]}}